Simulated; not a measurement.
{"formula": "K2C2O4·H2O", "space_group": "C2/c", "property": "lattice thermal conductivity", "of": {"temperature_K": 600}, "method": {"name": "the phonons' Boltzmann equation with three-phonon, four-phonon and isotope scattering, and wave-like tunnelling between branches, on forces from r²SCAN", "program": "The DFT code, phono3py 4.13 and FourPhonon 1.3, with our own scripts for the force constants", "known_error": "In our tests near 300 K, some in PBEsol, crystals that were too anharmonic for this method or had imaginary modes came out at 0.3 to 4 times the measured value."}, "notes": ["The crystal is taken as perfectly ordered, and any mixing of its elements on one kind of site, as in a solid solution, would usually lower the conductivity, and greatly if their masses differ widely.", "An element's sites are numbered in the order in which the structure lists them.", "Wavevectors q are in the reciprocal axes of the conventional cell.", "The remaining notes are on the crystal's structure and ground state.", "The gap in r²SCAN is typically 20 to 30% too narrow, by our tests."], "caution": "Some of these results are doubtful; see the notes after them.", "values": {"conductivity_W_per_m_K": null}, "structure": {"cell": {"a": 8.907, "b": 6.318, "c": 10.511, "beta": 109.75}, "sites": [["K", "8f", 0.1365, 0.1603, 0.1346], ["H", "8f", 0.0354, 0.4168, 0.691], ["C", "8f", 0.2302, 0.3244, 0.5523], ["O", "4e", 0, 0.4891, 0.25], ["O", "8f", 0.1167, 0.2665, 0.5904], ["O", "8f", 0.1857, 0.0139, 0.4084]], "relaxed_in": "r²SCAN", "starting_structure": "a calculated one from the Materials Project"}, "ground_state": {"method": "r²SCAN", "program": "dft", "energy_above_hull_meV_per_atom": 46, "magnetic_order": "none"}, "notes_on_the_results": {"notes": ["The conductivity isn't settled, since the calculation gives its phonons a mean width of 62.1% of their frequencies, counting none as over 100%, which is too wide for the method, whose limit is 8%. That width may be the method's error, since the crystal has stiff bonds, with phonons up to 3392 cm⁻¹, and where such bonds swing, as in a molecular ion, this method can overstate four-phonon scattering. Without four-phonon scattering, whose calculated rates are unsure once they are so high, the mean width would be 7.7%. The fitted force constants give no imaginary phonon.", "The solution itself came to 1.51 W/(m K), as a mean over directions. That and the figures below may be far off, and count as no values. In our tests, crystals that were too anharmonic mostly came out at 0.4 to 0.9 times their measured conductivities, but CuI at 4 times. The force constants were fitted to the forces in 70 randomly displaced supercells, with Born charges found by perturbation theory with r²SCAN.", "By direction, the solution came to 1.72 W/(m K) along a, 1.60 along b and 1.80 along c, and its principal values are 0.57, 1.60 and 2.35. The lowest lies 34° from the normal to b and c.", "The heat capacity is 2.55 MJ/(m³ K). In displacements as large as classical thermal motion's, the cubic forces are 23% of the harmonic ones. The strongest bonds set that figure, which says little of a loosely held atom. Over all the modes, most of which carry little heat, the phonons' widths are on average 62.1% of their frequencies, and would be 7.7% without four-phonon scattering. Four-phonon collisions make 63% of the scattering of those that carry the heat.", "Half of the heat is carried by phonons below 35 cm⁻¹, and nine tenths below 161, in a spectrum that reaches 3392 and whose widest gap runs from 1686 to 3334. Half is carried by free paths of over 1.2 nm, in modes that hold 0.42% of the heat capacity. Half is carried by phonons that are faster than 2.4 km/s, and half by those that live longer than 0.47 ps. These medians follow whichever modes still carry the heat, so more scattering can raise them. Those figures are of the mean over directions. In the worst one, half of the heat is carried by modes that hold 0.23% of the heat capacity, and the carriers' velocities have a median component that way of 1.6 km/s, and their lifetimes a median of 0.47 ps. In the best, those are 0.20%, 1.9 km/s and 0.48 ps.", "By frequency, in steps of 25 cm⁻¹ from zero, the shares of the heat are 25, 45, 13, 2, 3, 2, 1, 3 and 2%, with 4% above 225. By branch, counted from the lowest at each wavevector, the first 6 carry 30, 29, 18, 4, 3 and 0%, and the other 60 together 16%.", "These are the 8 modes with the largest shares of the heat on this mesh of 350 wavevectors, each with its number of equivalent wavevectors, its frequency, speed and lifetime, and their joint share: branch 3 at q = (0, 0, 1/5), ×2, 31 cm⁻¹, 4.6 km/s, 1.5 ps, 6.5%; branch 1 at q = (0, 1/7, 0), ×2, 16 cm⁻¹, 2.1 km/s, 3.6 ps, 3.9%; branch 2 at q = (0, 0, 1/5), ×2, 17 cm⁻¹, 2.8 km/s, 2.3 ps, 3.7%; branch 1 at q = (0, 0, 1/5), ×2, 16 cm⁻¹, 2.4 km/s, 2.4 ps, 2.9%; branch 2 at q = (0, 1/7, 1/5), ×4, 26 cm⁻¹, 2.6 km/s, 1.1 ps, 2.9%; branch 1 at q = (0, 1/7, 1/5), ×4, 23 cm⁻¹, 2.8 km/s, 0.91 ps, 2.8%; branch 2 at q = (1/5, 0, −1/5), ×2, 27 cm⁻¹, 2.9 km/s, 1.2 ps, 2.5%; branch 1 at q = (1/5, 1/7, 0), ×4, 18 cm⁻¹, 2.2 km/s, 1.2 ps, 2.4%. The modes nearest Γ also stand for the longer waves that the mesh misses, so their shares, and those of the lowest frequencies, depend on the mesh. The four-phonon rates are sampled at random, so the lifetime and share of a mode that is scattered mostly that way can be far off.", "It would be 17% higher without four-phonon scattering, the same with one isotope of each element, and the same by relaxation times. Tunnelling between modes gives 96% of it, or 1.4 W/(m K), which is left out of the shares of the heat above. In grains of 100 nm, whose walls scatter every phonon, it is 1.50 W/(m K), or 99% as much. That includes 1.4 W/(m K) of tunnelling, which was calculated again with the walls' scattering added to the modes' widths. Of the heat in those grains, tunnelling aside, half is carried below 36 cm⁻¹ and nine tenths below 165, and the lowest three branches carry 76%. With tunnelling, the conductivity within such a grain is 1.72 W/(m K) along a, 1.60 along b and 1.80 along c. Tunnelling isn't calculated again for the mean values without four-phonon scattering and with one isotope of each element, but is held at 1.4 W/(m K).", "By the fitted force constants, the lowest optical mode at Γ is 61 cm⁻¹, moving the atoms mostly along b, with 47% of its kinetic energy on O (20% on O3 and 19% on O2), 37% on K and 15% on C; and the lowest mode of the waves that double the cell, at q = (0, 0, 1/2), is 38 cm⁻¹, moving the atoms mostly along b, with 43% of its kinetic energy on K, 43% on O (19% on O3 and 18% on O2) and 14% on C. Under 40 cm⁻¹ the fit can be off by tens of cm⁻¹, and can hide a weak instability. A mode can be low because its atoms are heavy, so these shares needn't show which atom is held most loosely.", "At 600 K its phonons are strongly damped. Heat then also shifts their frequencies, which is left out, and can change the value by a third or more. The widths and the four-phonon share may be too high, and the conductivity too low, since the crystal has stiff bonds, with phonons up to 3392 cm⁻¹, and where such bonds swing, as in a molecular ion, this method can overstate four-phonon scattering. Hydrogen's zero-point motion is large, and its effect on the force constants is left out. In our test, r²SCAN gave LiH 1.5 times its measured conductivity, and NaH 3 times a pressed pellet's.", "A separate calculation of its harmonic spectrum, by frozen waves, found no imaginary mode at its own wavevectors."]}, "run_times": {"this_property": ["Drawing of randomly displaced supercells: 2 s on 4 vCPUs (Intel Xeon).", "r²SCAN single point, 62 runs: from 7 s (110 atoms, 2 k-points) to 25 s (110 atoms, 2×2×2 k-mesh) on 16 vCPUs (AMD EPYC), summing to 12 min.", "r²SCAN single point, 12 runs: from 12 s to 23 s (both of those: 66 atoms, 4 k-points) on 4 vCPUs (AMD EPYC), summing to 3.4 min.", "r²SCAN DFPT permittivity and Born charges with their ground state (22 atoms, 36 k-points, further k-points of its own for the field's response): 12 s on 16 vCPUs (AMD EPYC).", "phono3py and FourPhonon, phonon Boltzmann transport with three-phonon scattering and randomly sampled four-phonon processes, after a fit of force constants to given forces (22 atoms, 350 three-phonon q-points): 6.5 min on 16 vCPUs (Intel Xeon).", "Together these used 5.1 vCPU-hours."]}}